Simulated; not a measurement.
{"formula": "Y5Hf3N8", "space_group": "R-3m", "property": "plasma frequency and Fermi velocity", "method": {"name": "r²SCAN", "program": "The DFT code and BoltzTraP2 26.3.1", "known_error": "In our tests on 28 metals, its plasma frequencies missed the measured ones by 13% in the median and were mostly too high, most of all in the magnets Fe and FeSn, at 1.7 and 2.6 times the measured."}, "notes": ["BoltzTraP2 interpolated the bands from 1834 irreducible k-points. The sums over the Fermi surface are at 300 K, without spin–orbit coupling. The plasma frequency is Drude's, unscreened. All electrons are taken to have one mean free path λ, which isn't calculated. Correlations that make electrons heavier are left out."], "structure": {"cell": {"a": 6.677, "c": 16.497}, "sites": [["Y", "3a", 0, 0, 0], ["Y", "3b", 0, 0, 0.5], ["Y", "9d", 0.5, 0, 0.5], ["Hf", "9e", 0.5, 0, 0], ["N", "6c", 0, 0, 0.2578], ["N", "18h", 0.1606, 0.8394, 0.5895]], "relaxed_in": "r²SCAN", "starting_structure": "a calculated one from the Alexandria database"}, "values": {"plasma_frequency_eV": 5.83, "rms_fermi_velocity_1e5_m_per_s": 9.73, "resistivity_times_mean_free_path_1e-16_ohm_m2": 14.2, "lowest_plasma_frequency_eV": 5.82, "highest_plasma_frequency_eV": 5.84, "resistivity_times_mean_free_path_along_best_axis_1e-16_ohm_m2": 14.1, "resistivity_times_mean_free_path_along_worst_axis_1e-16_ohm_m2": 14.3}, "ground_state": {"method": "r²SCAN", "program": "dft", "energy_above_hull_meV_per_atom": 7, "magnetic_order": "none"}, "notes_on_the_results": {"notes": ["The plasma frequency is 5.82 eV in the ab plane and 5.84 along c, with a root mean square of 5.83.", "The resistivity times λ is 14.1 × 10⁻¹⁶ Ω m² in the ab plane and 14.3 along c, with a harmonic mean of 14.2."]}, "run_times": {"this_property": ["r²SCAN single point with band energies, 10 runs (16 atoms, 6×6×6 k-mesh): from 6 s (bands at 44 k-points) to 33 s (bands at 917 k-points) on 16 vCPUs (AMD EPYC), summing to 3.4 min.", "BoltzTraP2, band interpolation and Boltzmann transport, 5 runs (16 atoms, 4 bands): from 8 s (288 irreducible k-points) to 24 s (1,834 irreducible k-points) on 4 vCPUs (Intel Xeon), summing to 62 s.", "Together these used 59 vCPU-minutes."]}}